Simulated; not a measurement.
{"formula": "Zr3Pd4Bi2Sb2", "space_group": "I-42m", "property": "electric field gradients and quadrupole couplings", "method": {"name": "r²SCAN", "program": "dft", "known_error": "In our tests on 74 crystals, 83 quadrupole couplings of various elements lay typically 10% from the measured ones, and within 25% four times in five, though small ones can be far off."}, "notes": ["The gradients are for atoms at rest. Vzz is the tensor's principal value of largest size. A coupling is the size of eQVzz/h, for the isotope's tabulated quadrupole moment Q (Stone, IAEA, INDC(NDS)-0833, 2021, and for Bi arXiv:2503.19488). A site's number counts its element's sites in the structure's order. The gradients are calculated with harder PAW data than usual, which can change the gradients at elements other than Bi by about a tenth.", "Spin–orbit coupling is left out, which can move the gradients at and beside Bi and Sb. In our tests it moved some heavy elements' by next to nothing, and Bi's in Bi₂Se₃ by over half."], "caution": "The crystal's structure or ground state is in some doubt; see the notes after the results.", "values": {"sites": {"Zr1": {"Vzz_1e21_V_per_m2": -1.3, "asymmetry": 0.0, "isotope": "91Zr", "quadrupole_coupling_size_MHz": 5.55, "highest_NQR_line_MHz": 1.66}, "Zr2": {"Vzz_1e21_V_per_m2": -2.17, "asymmetry": 0.0, "isotope": "91Zr", "quadrupole_coupling_size_MHz": 9.21, "highest_NQR_line_MHz": 2.76}, "Pd": {"Vzz_1e21_V_per_m2": null}, "Bi": {"Vzz_1e21_V_per_m2": -24.5, "asymmetry": 0.17, "Vzz_axis": "at right angles to c", "isotope": "209Bi", "quadrupole_coupling_size_MHz": 250, "highest_NQR_line_MHz": 41.5}, "Sb": {"Vzz_1e21_V_per_m2": 5.42, "asymmetry": 0.76, "isotope": "121Sb", "quadrupole_coupling_size_MHz": 71.1, "highest_NQR_line_MHz": 19.6}}}, "structure": {"cell": {"a": 6.44, "c": 12.498}, "sites": [["Zr", "2a", 0, 0, 0], ["Zr", "4d", 0, 0.5, 0.25], ["Pd", "8i", 0.2362, 0.2362, 0.1255], ["Bi", "4e", 0, 0, 0.2669], ["Sb", "4c", 0, 0.5, 0]], "relaxed_in": "r²SCAN", "starting_structure": "a calculated one from the Open Quantum Materials Database"}, "ground_state": {"method": "r²SCAN", "program": "dft", "energy_above_hull_meV_per_atom": 10, "magnetic_order": "none"}, "notes_on_the_results": {"notes": ["In 10²¹ V/m², Vzz comes out as +4.1 (asymmetry 0.34) at Pd. That isn't given as a value, since it's what is left of large parts that cancel, on which our codes have disagreed.", "By Löwdin's projections, Bi's p orbital along the axis of Vzz holds 1.28 electrons, and the two across it 1.18 each on average. These counts move charge from anions to cations, so they compare only between sites with like neighbours, and to about 0.03 electron. In our tests an imbalance of under 0.2 electron followed the gradient poorly.", "The remaining notes are on the crystal's structure and ground state.", "Without spin–orbit coupling, a narrow gap in r²SCAN of a compound of Sb, Te, Hg or Tl can be too wide as well as too narrow."]}, "run_times": {"this_property": ["r²SCAN single point with electric field gradients (11 atoms, 147 k-points, 800 eV cutoff): 50 s on 4 vCPUs (AMD EPYC).", "r²SCAN single point (11 atoms, 147 k-points): 24 s on 4 vCPUs (AMD EPYC).", "Together these used 4.9 vCPU-minutes."]}}